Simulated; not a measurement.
{"formula": "TiAl", "space_group": "P4/mmm", "property": "phonon-limited electrical resistivity", "method": {"name": "An attempt at harmonic phonons and their coupling to the electrons by linear response in r²SCAN, without spin–orbit coupling, and then at the Boltzmann equation, whose result our own script scales to the converged plasma energy", "program": "dft", "known_error": "In our tests it gave 0.35 to 1.6 times the measured resistivities of 37 compounds, and typically 0.85 times."}, "notes": ["Spin fluctuations are left out, and if they are strong here they would add to the resistivity."], "caution": "Some of these results are doubtful; see the notes after them.", "structure": {"cell": {"a": 2.81, "c": 4.075}, "sites": [["Ti", "1a", 0, 0, 0], ["Al", "1d", 0.5, 0.5, 0.5]], "relaxed_in": "r²SCAN", "starting_structure": "a calculated one from the Materials Project"}, "values": {"resistivity_300K_microohm_cm": null}, "measured": ["The measured resistivity is 31 μΩ cm, at room temperature, by electrical resistivity measurements (Veeraraghavan et al., Acta Materialia, 1998).", "A measured resistivity includes scattering by defects, and in a magnet by spins."], "ground_state": {"method": "r²SCAN", "program": "dft", "energy_above_hull_meV_per_atom": 0, "magnetic_order": "antiferromagnetic", "kind_of_order_is_decided_in_this_method": false}, "notes_on_the_results": {"notes": ["No value is given. The ground state has moments, which a run in PBEsol didn't keep, and this calculation is of the crystal without them.", "The run's numbers follow all the same. They may be far off.", "The DFT code relaxed the crystal again in r²SCAN, where its volume is 0.2% smaller. Linear response gave its harmonic phonons and their coupling to the electrons, on a mesh that stands for a supercell 12 Å wide. The electrons' smearing of 0.4 eV, with which the phonons were calculated, can hide a weak charge-density wave.", "By the Boltzmann equation, phonons give a perfect crystal 16.9 μΩ cm at 300 K, as the inverse of its mean conductivity. It is 14.4 in the plane of a and b, and 26.1 along c.", "Carriers, in r²SCAN: a plasma energy of 5.02 eV, 0.77 states per eV per atom at the Fermi level, and a root mean square speed of 0.45 × 10⁶ m/s. The plasma energy is a root mean square over directions.", "Scattering: λ = 0.38, and λ_tr = 0.42 with each collision counted by how much it turns the current. Half of λ_tr comes from phonons under 21.8 meV. The lifetime, by Drude's formula, is 11.5 fs.", "In μΩ cm, the resistivity is 1207 λ_tr over the square of the plasma energy in eV, times 0.92 for how fully 300 K excites the phonons, and times 0.91 for the rest: the current favours the states that scatter least, and the bands change within kT of the Fermi level. With only the temperature and the phonons' excitation changed, as in Ziman's formula, it rises by 0.386% per K at 300 K, and falls to 1.9 μΩ cm at 77 K, where that formula errs high.", "The mean free path, weighted by the current, is 6.17 nm. A square wire 8 nm wide along a, the best of three directions at right angles, would have 22.5 μΩ cm, if its walls scatter every electron diffusely.", "By Drude's formula, the resistivity is scaled from the plasma energy on the Fermi surface's mesh to the converged one. The mean free path isn't scaled, and its change with the mesh isn't given. With an eighth of the points on the mesh for the Fermi surface, the resistivity comes out 2% lower, and changes by up to 5% along single directions, and the wire's differs by 5%. That is usually mostly the coarser mesh's own error, and no error bar. The full mesh's density of states is within 3% of the converged one. The phonons' own mesh wasn't refined. The phonons were calculated directly at none of the wavevectors that would double the primitive cell, so an instability there could be missed.", "The remaining notes are on the crystal's structure and ground state.", "The magnetic order is undecided, since the lowest states are too close to rank with confidence. Only some starts reach its moments, and DFT often gives such a metal moments that the real one lacks, so this one's may not be real."]}, "run_times": {"this_property": ["r²SCAN single point (2 atoms, 256 k-points): 1 s on 4 vCPUs (Intel Xeon).", "r²SCAN relaxation, 2 runs (2 atoms): 11 s (2,700 k-points, 4 steps) and 12 s (6,358 k-points, 2 steps) on 4 vCPUs (Intel Xeon).", "r²SCAN DFPT electron–phonon coupling with its ground state, Boltzmann resistivity and Eliashberg equations (2 atoms, 2,025 k-points, 75-point q-mesh, 38,400-point fine k- and q-mesh): 26 min on 16 vCPUs (Intel Xeon).", "Together these used 7.0 vCPU-hours."]}}